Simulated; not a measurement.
{"title": "Y dissolved in CoSi₂", "series": ["Guests in CoSi₂, on the Co site", "Guests in CoSi₂, on the Si site", "Y in silicides, on a metal's site", "Y in silicides, on a non-metal's site"], "method": "Plane-wave PAW DFT in our DFT code, in a neutral periodic cell of the ideal crystal, of fixed size, at 0 K, with no zero-point energy or spin–orbit coupling. The learned potential PET-OMat-S 1.0 proposed starting structures, and gives none of the values. r²SCAN relaxed them with quicker settings: a 2×2×2 k-mesh, a smearing of 0.2 eV, coarser grids, larger cores for a host's late metals, and plane waves that fade out around 390 eV. r²SCAN's energies are single points at those structures, on a 5×5×5 mesh (interpolated from a coarser one) with that cutoff at 510 eV and a search for lower electronic and magnetic states, and are extrapolated from a smearing of 0.1 eV to none. PBEsol, RPBE and optB86b-vdW gave single points on the coarse mesh, with spin only where r²SCAN has moments and with those structures stretched to each one's own lattice, and take r²SCAN's correction for the mesh.", "definitions": "A solution energy is that of putting one guest atom in the crystal, and is positive where that costs energy. The guest comes from hexagonal close-packed Y. A removed host atom goes to a reservoir at either of two limits. Each is where the host meets that pure element (hexagonal close-packed Co; diamond-cubic Si) or, if that comes first, where the other element's vacancies cost nothing. Each method has its own limits, which are named as in r²SCAN. These are outer bounds, which ignore antisites, the host's other compounds and any that the guest would form. A relaxation volume is by how much the defect would swell a free crystal, from the cell's pressure. The strain energy is roughly what that swelling would take off the solution energy, and hasn't been taken off. A route's highest saddle includes the making of any vacancy, and so is its activation energy in equilibrium, along its easiest direction. Routes and sites that aren't listed aren't compared, and may be lower.", "known_errors": "These solution energies haven't been checked against measurements. In compounds, activation energies were on average 51% off the measured ones, and 9 of 10 were too high. That misses our mark for the values. In tests, a final mesh 1.6 times as dense moved 9 solution energies by 0.03 eV on average (0.9% of their size, and 0.06 eV at most). Cells of twice the size moved 15 solution energies by 0.05 eV on average (1.4% of their size, and 0.19 eV at most). VASP in our DFT code's place moved 9 solution energies by 0.01 eV on average (0.3% of their size, and 0.03 eV at most).", "doubts": ["Some of these results are doubtful; see the notes after them."], "host": {"name": "CoSi₂", "structure": "fluorite", "space_group": "Fm-3m (225)", "r²SCAN lattice constants, Å": [5.316, 5.316, 5.316], "r²SCAN bulk modulus, GPa": 197, "supercell": "192 sites, at least 15.04 Å from their images", "formation energy, eV per atom": {"r²SCAN": -0.41, "PBEsol": -0.58, "RPBE": -0.41, "optB86b-vdW": -0.45}, "r²SCAN mean Bader charges, e": {"Co": -1.16, "Si": 0.58}, "r²SCAN chemical potentials, in eV from the pure elements'": {"Co-rich": {"Co": 0.0, "Si": -0.62}, "Si-rich": {"Co": -1.23, "Si": 0.0}}}, "sites": {"on the Co site": {"solution energy, eV": {"against pure Co": {"r²SCAN": 3.91, "PBEsol": 4.06, "RPBE": 3.73, "optB86b-vdW": 3.83}, "Co-rich": {"r²SCAN": 3.91, "PBEsol": 4.06, "RPBE": 3.73, "optB86b-vdW": 3.83}, "Si-rich": {"r²SCAN": 2.68, "PBEsol": 2.32, "RPBE": 2.49, "optB86b-vdW": 2.49}}, "agreement": "r²SCAN, PBEsol, RPBE and optB86b-vdW put its value against pure Co from 3.73 to 4.06 eV, a spread of 8% of r²SCAN's value.", "in r²SCAN": {"guest's nearest atoms' distances, Å": {"Si": [2.59, 2.59, 2.74, 2.75, 2.75, 2.75, 2.92, 2.92], "Co": [3.12]}, "guest's Bader charge, e": 1.39, "guest's Bader volume, Å³": 14.1, "guest's moment, μB": 0.0, "relaxation volume, Å³": 22.7, "those distances in the perfect crystal, Å": {"Si": [2.3, 2.3, 2.3, 2.3, 2.3, 2.3, 2.3, 2.3]}, "guest's distance from the site, Å": 0.74, "largest move of a host atom, Å": 0.86, "strain energy of the fixed cell, eV": 0.13, "atoms around the guest (x y z from it, Å)": "Si -1.80 -1.31 1.32; Si 1.80 -1.31 1.32; Si 1.57 -0.88 -2.08; Si -1.57 -0.88 -2.08; Si -1.56 2.08 0.88; Si 1.56 2.08 0.88; Si -1.38 1.82 -1.82; Si 1.38 1.83 -1.82; Co 0.00 -2.20 2.21; Co 2.63 -2.11 -0.51; Co -2.62 0.51 2.12; Co -2.63 -2.11 -0.51; Co 2.63 0.51 2.12"}}, "on the Si site": {"solution energy, eV": {"against pure Si": {"r²SCAN": 2.24, "PBEsol": 2.13, "RPBE": 1.87, "optB86b-vdW": 1.74}, "Co-rich": {"r²SCAN": 1.62, "PBEsol": 1.27, "RPBE": 1.25, "optB86b-vdW": 1.07}, "Si-rich": {"r²SCAN": 2.24, "PBEsol": 2.13, "RPBE": 1.87, "optB86b-vdW": 1.74}}, "agreement": "r²SCAN, PBEsol, RPBE and optB86b-vdW put its value against pure Si from 1.74 to 2.24 eV, a spread of 22% of r²SCAN's value.", "in r²SCAN": {"guest's nearest atoms' distances, Å": {"Co": [2.47, 2.47, 2.47, 2.47], "Si": [2.8, 2.8, 2.8, 2.81, 2.81, 2.81]}, "guest's Bader charge, e": 1.44, "guest's Bader volume, Å³": 13.1, "guest's moment, μB": 0.0, "relaxation volume, Å³": 16.6, "those distances in the perfect crystal, Å": {"Co": [2.3, 2.3, 2.3, 2.3], "Si": [2.66, 2.66, 2.66, 2.66, 2.66, 2.66]}, "guest's distance from the site, Å": 0.01, "largest move of a host atom, Å": 0.17, "strain energy of the fixed cell, eV": 0.07, "atoms around the guest (x y z from it, Å)": "Co 1.42 1.42 -1.43; Co -1.43 1.42 1.42; Co 1.43 -1.43 1.42; Co -1.43 -1.43 -1.43; Si 0.00 0.00 2.80; Si 0.00 2.80 0.00; Si 2.80 0.00 0.00; Si -2.81 -0.01 -0.01; Si 0.00 -0.01 -2.81; Si 0.00 -2.81 -0.01"}}}, "compared": {"Co-rich": {"lowest of these sites": {"r²SCAN": "Si site", "PBEsol": "Si site", "RPBE": "Si site", "optB86b-vdW": "Si site"}, "each route's highest saddle over the guest on its lowest site, eV": {"by Co vacancies": {"r²SCAN": 5.6, "PBEsol": 6.27, "RPBE": 5.42, "optB86b-vdW": 5.89}}}, "Si-rich": {"lowest of these sites": {"r²SCAN": "Si site", "PBEsol": "Si site", "RPBE": "Si site", "optB86b-vdW": "Si site"}, "each route's highest saddle over the guest on its lowest site, or in a pair with a vacancy where that lies lower, eV": {"by Co vacancies": {"r²SCAN": 2.91, "PBEsol": 2.76, "RPBE": 2.49, "optB86b-vdW": 2.62}}, "such a pair's depth under the lowest site, with its vacancy paid for and with no clusters, eV": {"on Co sites": {"r²SCAN": 0.39, "PBEsol": 0.84, "RPBE": 0.16, "optB86b-vdW": 0.09}}}}, "notes_on_the_results": {"doubts": ["The route by Co vacancies has doubts, which its own record lists."]}, "run_times": ["r²SCAN relaxation of the perfect supercell, in our DFT code (192 atoms): 121 s on 16 vCPUs (AMD EPYC).", "r²SCAN single points at the full cutoff, on the fine mesh with a search for lower electronic states, and on the coarse mesh, in our DFT code, 3 runs (192 atoms): 840 to 898 s each on 32 vCPUs (AMD EPYC).", "single points in PBEsol, RPBE, optB86b-vdW, in our DFT code, 3 runs (192 atoms): 211 to 919 s each on 8 vCPUs (AMD EPYC, Intel Xeon).", "relaxations of a reference crystal or molecule in each functional, in our DFT code, 8 runs (2 to 8 atoms): 6 to 29 s each on 8 vCPUs (AMD EPYC).", "a search for single sites' forms with the learned potential PET-OMat-S 1.0, which only proposes structures, 2 runs (192 atoms): 68 to 150 s each on 4 vCPUs (Intel Xeon).", "r²SCAN relaxations of one site, in our DFT code, 2 runs (192 atoms): 195 to 2,988 s each on 8 vCPUs (Intel Xeon)."]}